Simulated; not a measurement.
{"material": "amorphous Si₆₀C₂₂N₁₈ at 2.381 g/cm³", "family": "covalent amorphous films", "design": {"base": "Si", "second": "C", "second_percent": 22, "third": "N", "third_percent": 18, "fourth": null, "fourth_percent": 0, "packing": 91}, "nominal_atomic_percent": {"C": 22.0, "N": 18.0, "Si": 60.0}, "method": "One cell of this glass, which learned potentials quenched from the melt and DFT then relaxed. One cell's values scatter about the glass's. Springs hindered gas molecules from forming while it was hot, and where there is Si they also hinder any O from bonding to C or H. The density is an input. So fast a quench leaves far more dangling bonds than a real film has, and the composition may really crystallise or unmix. VASP then calculated the cells in r²SCAN+rVV10 at one k-point, without spin. A cell counts as relaxed if no force is over 0.15 eV/Å. A learned potential proposes how the ions follow a strain or a field, and directions in which it slides are pinned. That can leave one cell's modulus a fifth too high. The moduli are Voigt's averages, an upper bound. Neighbours are counted within 0.4 Å of the sum of their covalent radii but not across four-membered rings, and their means are over the atoms other than hydrogen. The mean bond length averages each kind of bond's median, and leaves out bonds to hydrogen. The formation energy is from the elements' crystals and molecules, whose runs had their own cutoff and k-meshes, with no correction. The electrons' responses are plain r²SCAN's. The spectrum is of independent electrons on a finer mesh, with the empty bands raised by HSE06's shift. The index is at 633 nm, from ε∞ in a finite field, with that spectrum's dispersion. A defect's absorption can pull a cell's index below √ε∞.", "check_against_measurements": {"summary": "Against measurements on deposited films, at their measured densities, this method's mean error, and its root-mean-square error in a change, were: Young's modulus 15% high and 31% (9 cases, and 4 with no value); index 31% high and 76% (10 cases, and 7 with no value); dielectric constant κ 4% low and 23% (13 cases, and 1 with no value). Over amorphous materials of all sorts, they were 1% high and 2% for 50 bond lengths, and 1% high and 13% for 53 coordination numbers. The index did no better than predicting no change. No formation energy or thermal conductivity was compared.", "properties": {"Young's modulus": {"bar": "missed, with an error in a change of 31%, against a bar of 22% and 143% for predicting no change", "least_change_taken_as_resolved": "37%"}, "dielectric constant κ": {"bar": "missed, with an error in a change of 23%, against a bar of 15% and 40% for predicting no change", "least_change_taken_as_resolved": "27%"}, "mean bond length": {"bar": "missed, with an error in a change of 2.7% among films, against a bar of 2% and 22% for predicting no change", "least_change_taken_as_resolved": "4%"}, "mean coordination number": {"bar": "missed, with an error in a change of 13% (15% among films), against a bar of 10% and 69% for predicting no change", "least_change_taken_as_resolved": "17%"}}, "failed": {"refractive index": "an error in a change of 76%, against a bar of 3.5% and 18% for predicting no change"}}, "atoms_in_the_cell": {"C": 22, "N": 18, "Si": 60}, "density_g_per_cm3": 2.381, "youngs_modulus_gpa": 154.153, "mean_coordination": 3.7, "mean_bond_length_angstrom": 1.986, "formation_energy_ev_per_atom": -0.092, "pressure_gpa": -5.335, "bulk_modulus_gpa": 79.437, "shear_modulus_gpa": 65.509, "failures": [], "structure_from_the_learned_potential": {"cubic_cell_side_angstrom": 11.536, "positions_angstrom": {"C": [[0.169, 5.279, 5.619], [0.798, 0.202, 3.949], [1.179, 4.576, 8.258], [4.134, 5.319, 8.494], [9.287, 7.918, 3.078], [10.034, 0.698, 7.202], [9.857, 3.684, 7.568], [0.975, 7.732, 7.271], [11.274, 5.427, 2.557], [10.278, 6.353, 9.228], [11.108, 7.324, 0.425], [0.611, 8.881, 2.838], [4.051, 8.365, 7.551], [11.446, 10.102, 11.462], [0.8, 2.19, 6.405], [10.722, 9.631, 8.515], [9.809, 10.906, 2.481], [6.818, 9.971, 2.753], [10.352, 9.651, 5.394], [7.523, 8.542, 5.613], [0.175, 4.501, 11.203], [7.972, 0.08, 4.883]], "N": [[2.135, 6.015, 1.067], [2.727, 9.591, 4.948], [5.958, 6.253, 6.585], [1.88, 6.912, 9.82], [2.989, 5.86, 6.205], [10.729, 2.966, 3.992], [8.204, 10.472, 7.574], [4.341, 6.617, 11.252], [1.728, 3.093, 4.113], [1.053, 10.807, 6.675], [3.201, 0.907, 5.599], [0.786, 0.394, 9.091], [2.395, 8.691, 0.398], [8.518, 8.891, 0.579], [5.282, 10.495, 5.384], [4.863, 7.805, 4.704], [2.867, 4.088, 10.572], [7.122, 5.994, 4.02]], "Si": [[9.618, 8.179, 9.091], [5.589, 8.89, 1.765], [4.076, 8.704, 11.36], [4.39, 3.395, 1.694], [1.441, 7.264, 0.055], [7.034, 4.995, 7.186], [0.04, 3.839, 6.993], [5.718, 4.548, 9.21], [10.705, 0.059, 0.85], [9.522, 4.851, 1.8], [8.976, 2.218, 7.16], [0.084, 1.635, 10.093], [8.598, 9.473, 2.216], [7.088, 1.646, 5.53], [0.963, 4.705, 1.275], [9.933, 6.035, 5.756], [4.345, 3.08, 10.777], [0.344, 0.688, 7.403], [2.011, 8.284, 3.948], [1.5, 6.673, 5.765], [2.159, 2.848, 2.318], [4.233, 9.131, 5.688], [9.101, 3.03, 3.349], [3.842, 5.876, 1.434], [9.462, 11.121, 8.654], [7.607, 8.853, 7.633], [1.213, 3.72, 9.994], [2.84, 4.525, 7.338], [11.103, 10.286, 3.723], [9.142, 10.972, 6.157], [0.377, 1.896, 4.588], [9.291, 8.149, 4.957], [10.442, 5.732, 11.105], [10.993, 7.363, 2.331], [2.015, 11.128, 5.282], [6.636, 0.274, 1.904], [2.532, 2.553, 5.817], [4.886, 0.653, 5.211], [6.837, 10.112, 4.646], [3.26, 5.708, 10.058], [0.183, 4.406, 4.028], [0.005, 9.374, 6.864], [5.987, 6.691, 10.343], [4.114, 7.641, 3.081], [6.398, 7.112, 5.153], [10.069, 8.747, 11.305], [8.558, 0.682, 3.146], [9.278, 5.403, 7.88], [1.278, 9.786, 1.22], [4.335, 6.539, 7.115], [0.566, 10.239, 9.624], [8.083, 6.513, 2.612], [1.26, 0.549, 2.075], [5.645, 1.908, 3.302], [9.388, 1.179, 10.665], [2.259, 8.5, 8.491], [0.551, 6.362, 8.617], [8.084, 4.717, 4.903], [7.234, 7.632, 0.649], [5.486, 8.576, 8.874]]}}, "structure_relaxed_by_dft": {"cubic_cell_side_angstrom": 11.536, "positions_angstrom": {"C": [[0.175, 5.277, 5.608], [0.812, 0.2, 3.942], [1.164, 4.591, 8.247], [4.136, 5.316, 8.493], [9.282, 7.922, 3.077], [10.048, 0.698, 7.181], [9.83, 3.703, 7.509], [0.943, 7.731, 7.265], [11.258, 5.422, 2.545], [10.265, 6.353, 9.248], [11.113, 7.32, 0.416], [0.608, 8.89, 2.832], [4.005, 8.37, 7.572], [11.451, 10.096, 11.451], [0.81, 2.196, 6.411], [10.701, 9.628, 8.507], [9.794, 10.926, 2.476], [6.793, 9.976, 2.75], [10.351, 9.665, 5.379], [7.525, 8.538, 5.625], [0.182, 4.505, 11.193], [7.962, 0.086, 4.862]], "N": [[2.138, 5.996, 1.06], [2.726, 9.593, 4.945], [5.95, 6.278, 6.602], [1.885, 6.921, 9.8], [2.982, 5.875, 6.217], [10.74, 2.952, 3.992], [8.213, 10.487, 7.557], [4.342, 6.647, 11.252], [1.745, 3.085, 4.117], [1.055, 10.801, 6.673], [3.207, 0.903, 5.638], [0.763, 0.392, 9.087], [2.41, 8.665, 0.391], [8.52, 8.892, 0.574], [5.276, 10.482, 5.405], [4.849, 7.801, 4.709], [2.867, 4.085, 10.543], [7.117, 6.009, 4.038]], "Si": [[9.594, 8.179, 9.087], [5.587, 8.895, 1.749], [4.102, 8.627, 11.385], [4.445, 3.41, 1.673], [1.434, 7.235, 0.047], [7.032, 5.051, 7.248], [0.035, 3.847, 6.979], [5.708, 4.498, 9.244], [10.718, 0.065, 0.866], [9.492, 4.857, 1.794], [9.022, 2.225, 7.026], [0.182, 1.648, 10.136], [8.592, 9.481, 2.218], [7.078, 1.636, 5.604], [0.971, 4.678, 1.263], [9.953, 6.063, 5.765], [4.229, 2.893, 10.718], [0.359, 0.689, 7.39], [2.007, 8.29, 3.947], [1.489, 6.668, 5.768], [2.213, 2.851, 2.328], [4.219, 9.131, 5.706], [9.095, 3.049, 3.395], [3.836, 5.857, 1.471], [9.462, 11.134, 8.639], [7.592, 8.885, 7.615], [1.225, 3.757, 9.979], [2.836, 4.54, 7.348], [11.101, 10.299, 3.716], [9.151, 10.982, 6.122], [0.393, 1.892, 4.589], [9.304, 8.157, 4.953], [10.428, 5.718, 11.127], [10.993, 7.368, 2.327], [2.023, 11.131, 5.284], [6.607, 0.281, 1.871], [2.534, 2.547, 5.822], [4.903, 0.663, 5.275], [6.828, 10.103, 4.651], [3.263, 5.708, 10.054], [0.172, 4.408, 4.016], [11.526, 9.378, 6.853], [6.025, 6.65, 10.339], [4.121, 7.644, 3.083], [6.389, 7.123, 5.162], [10.077, 8.735, 11.302], [8.523, 0.71, 3.122], [9.281, 5.438, 7.876], [1.294, 9.768, 1.21], [4.324, 6.553, 7.131], [0.545, 10.232, 9.61], [8.083, 6.506, 2.628], [1.288, 0.551, 2.064], [5.659, 1.914, 3.358], [9.486, 1.178, 10.681], [2.241, 8.489, 8.464], [0.537, 6.359, 8.608], [8.114, 4.759, 4.931], [7.242, 7.613, 0.666], [5.437, 8.553, 8.913]]}}, "run_times": ["melt and quenches on learned NEPs in LAMMPS, and an anneal on PET-MAD-S 1.6, 6 runs (100 atoms): 5,688 to 6,465 s each on 4 vCPUs (AMD EPYC).", "r²SCAN+rVV10 relaxation in VASP, 6 runs (100 atoms): 619 to 905 s each on 16 vCPUs (AMD EPYC, Intel Xeon).", "r²SCAN response to a field in VASP, 4 runs (100 atoms): 796 to 2,638 s each on 16 vCPUs (AMD EPYC, Intel Xeon).", "r²SCAN+rVV10 force constants in VASP, 3 runs (100 atoms): 655 to 815 s each on 16 vCPUs (AMD EPYC).", "r²SCAN+rVV10 elastic constants in VASP, 6 runs (100 atoms): 596 to 1,571 s each on 16 vCPUs (AMD EPYC, Intel Xeon).", "HSE06 levels in VASP, 4 runs (100 atoms): 110 to 154 s each on 16 vCPUs (AMD EPYC).", "r²SCAN optical spectrum in VASP, 4 runs (100 atoms): 409 to 706 s each on 16 vCPUs (AMD EPYC).", "r²SCAN response to a field in VASP (again, by damped steps, as the Born charges had missed their sum rule), with no result: 9,314 s on 16 vCPUs (AMD EPYC).", "r²SCAN response to a field in VASP (again, by damped steps, as the Born charges had missed their sum rule), 2 runs (100 atoms): 2,501 to 6,761 s each on 16 vCPUs (AMD EPYC)."]}